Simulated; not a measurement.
{"formula": "BaLaMgRuO6", "space_group": "I-4", "property": "band gap", "method": {"name": "HSE06, without phonons or spin–orbit coupling", "program": "dft", "known_error": "In our one test on a magnet of a 4d or 5d metal HSE06's gap was about 2 eV wider than the measured one, and in 44 magnetic insulators of 3d metals it missed by 0.7 eV on average."}, "notes": ["Whether the gap is direct is judged in the zone of the magnetic cell, which is twice as large as the crystal's primitive cell and folds its bands.", "The remaining notes are on the crystal's structure and ground state.", "r²SCAN can choose the wrong magnetic order, or give one to a crystal that really has none."], "caution": "The crystal's structure or ground state is in some doubt; see the notes after the results.", "structure": {"cell": {"a": 5.605, "c": 8.063}, "sites": [["Ba", "2a", 0, 0, 0], ["La", "2b", 0, 0, 0.5], ["Mg", "2c", 0, 0.5, 0.25], ["Ru", "2d", 0, 0.5, 0.75], ["O", "4f", 0, 0.5, 0.5074], ["O", "8g", 0.2007, 0.215, 0.7346]], "relaxed_in": "r²SCAN", "starting_structure": "a calculated one from the Materials Project"}, "values": {"band_gap_eV": 2.48, "gap_type": "indirect", "least_direct_gap_eV": 2.59}, "ground_state": {"method": "r²SCAN", "program": "dft", "energy_above_hull_meV_per_atom": 14, "band_gap_eV": 1.19, "magnetic_order": "antiferromagnetic"}, "notes_on_the_results": {"notes": ["The remaining notes are on the crystal's structure and ground state.", "The ground state leaves out spin–orbit coupling, which is strong on Ru, and can change or remove the moments, and with them the order and any gap."]}, "run_times": {"this_property": ["HSE06 single point with band energies (20 atoms, 30 k-points, bands at 7 k-points, spin-polarised): 2.7 min on 16 vCPUs (Intel Xeon)."]}}